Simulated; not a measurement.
{"material": "amorphous SiO₂/largely crystalline HfO₂ with an oxide layer of 75% Ta and 25% P", "family": "dipole layers between amorphous silica and largely crystalline hafnia", "design": {"dopant": "Ta", "codopant": "P", "share": 25}, "added_cations_1e14_per_cm2": {"P": 1.81, "Ta": 5.44}, "method": "Learned potentials made this structure. NEP89 quenched the two films, and PET-MAD relaxed them, and then, with every mass set to 25 u, melted the middle of the stack at 5000 K, held it at 3200 K for 4.5 ps, cooled it to 1400 K in 9 ps and then to 100 K, and relaxed it. r²SCAN at 500 eV (PAW, Γ point, dipole correction) then relaxed it for up to 12 steps, towards 0.12 eV/Å. Atoms tagged 0 stayed where the potentials put them, and those tagged 2 moved as one body. The undoped stacks' and crystalline oxides' values were calculated beforehand in the DFT code, with the same PAW files. A threshold shift is the vacuum step of a blank, which is the same stack with a layer of HfO₂, less this stack's. In trials with P alone, no chain of bonds joined the silica to the hafnia in 3 of 16 cells. The shift of such a cell is that of two separate faces with the oxide between them, and not of a bonded gate stack.", "check_against_measurements": "This method missed its check: for six elements, differences between mean shifts were 0.32 V off, where 0.25 was allowed and predicting no change gives 0.44. That supports a large change's direction, and not its size. The other quantities are unchecked.", "limits": "There is no silicon channel, gate metal or fixed charge, and the layer was put at the interface by hand. The potentials have no explicit long-range electrostatics. PET-MAD's energies favour large dipoles more than r²SCAN's do, so it probably exaggerates differences between layers. The slab's free faces can set its gap. The melt's height is fixed by an assumed volume for each oxide, which the added thickness mostly repeats.", "note": "This is one small glass. Its step scatters from glass to glass by 0.6 to 1.2 V, depending on the layer, so only the mean of many is a prediction. A state's shares are as the DFT code divides it among the atoms, and another division would give other shares.", "zero_of_the_shifts": "The blank only adds HfO₂ to HfO₂, which should shift nothing, yet its vacuum step lies 0.26 ± 0.05 V from that of the stack with no layer, for an unknown cause. So the zero of these shifts is unsure by about that much, and those from the blank were mostly more negative than the measured ones. This layer's mean shift is negative from the blank and positive from the stack with no layer, so the calculation doesn't show which way it moves a threshold.", "threshold_shift_of_all_cells_V": {"mean": -0.209, "standard_error": 0.077, "cells": 125, "mean_from_the_stack_with_no_layer": 0.042}, "r2SCAN": {"vacuum_step_hafnia_less_silica_eV": -1.746, "slab_gap_eV": 3.529, "highest_filled_state_shares": {"O": 0.93, "Si": 0.0, "Hf": 0.01, "Ta": 0.01, "P": 0.05}, "lowest_empty_state_shares": {"O": 0.35, "Si": 0.01, "Hf": 0.03, "Ta": 0.61, "P": 0.0}, "threshold_shift_V": 0.329, "largest_force_left_eV_per_angstrom": 0.049, "dopants": {"P": {"effective_coordination_number": 3.78, "oxygen_bond_angstrom": 1.538, "share_of_its_oxygens_on_Si": 0.12, "share_of_its_oxygens_on_Hf": 0.38}, "Ta": {"effective_coordination_number": 5.11, "oxygen_bond_angstrom": 1.939, "share_of_its_oxygens_on_Si": 0.2, "share_of_its_oxygens_on_Hf": 0.52}}, "Si_O_Si_bridges": 45, "oxygens_on_one_Si": 6, "O_O_bonds": 0}, "structure_from_the_learned_potentials": {"cell_angstrom": [10.5, 10.5, 30.0], "elements": "O O O O O O Si O O O O O Si Si O O Si O O Si O O Si Si O O O Si O Si Si O O O O O Si O O O Si O O Si Si Si O Si Si Si Si Si O O Si Si O O O O O Si O O Si O O O O O O O Hf O Hf Hf O Hf Hf Hf O Hf O O O O O O O Hf Hf O Hf Hf O O O O Hf O O O Hf O O O O Hf O O O O O Hf O O O Hf Hf Hf O Hf O O O Hf Hf O O O O O O O O O O Hf Hf O O O Hf O Ta O O O O P O O Ta O O Ta O O O P Ta O Ta Ta O O O O O O O O", "tags": "1101110100001111010000111111010101100110101000101111100111111001100000012111212122221221212121112122112121121112211121111222212211221222212111221111111111111111111111111111", "positions_angstrom": [[8.845, 3.257, 11.718], [2.435, 0.144, 12.724], [5.738, 10.232, 6.34], [3.854, 4.389, 15.639], [2.551, 5.442, 12.986], [4.476, 1.101, 10.675], [6.43, 6.566, 7.569], [0.316, 5.925, 11.81], [1.25, 0.537, 7.454], [0.655, 1.933, 5.333], [3.642, 8.702, 6.779], [6.142, 5.999, 9.09], [4.865, 1.993, 11.968], [4.905, 6.467, 10.067], [10.06, 1.338, 9.112], [4.432, 9.02, 12.832], [0.728, 7.141, 7.97], [2.265, 1.936, 9.456], [9.621, 7.134, 5.423], [8.644, 1.46, 8.308], [10.139, 5.967, 7.727], [3.02, 0.403, 5.661], [3.852, 4.757, 12.299], [9.485, 0.345, 12.477], [5.861, 7.368, 14.159], [8.22, 0.731, 11.522], [9.286, 7.873, 11.199], [0.974, 5.241, 13.114], [0.461, 9.756, 5.228], [5.71, 8.068, 12.703], [0.999, 1.764, 8.49], [4.068, 5.255, 10.753], [2.16, 6.698, 7.317], [0.854, 7.29, 9.562], [6.33, 2.587, 11.664], [4.944, 6.432, 6.854], [1.363, 0.512, 5.837], [7.759, 2.322, 9.402], [9.384, 9.439, 13.28], [7.773, 0.113, 8.082], [3.344, 0.712, 9.616], [8.379, 9.39, 5.911], [7.15, 1.789, 19.2], [7.14, 9.61, 6.968], [4.124, 10.233, 6.718], [3.674, 7.267, 7.489], [4.807, 1.073, 13.318], [10.28, 2.947, 6.318], [0.322, 7.348, 11.071], [8.562, 8.213, 12.621], [1.624, 9.898, 11.552], [7.782, 2.225, 11.032], [0.654, 3.666, 13.012], [0.056, 8.493, 7.374], [9.87, 8.713, 5.921], [3.804, 10.321, 13.493], [0.24, 0.202, 11.457], [1.338, 8.337, 11.867], [3.767, 3.154, 12.176], [8.495, 6.86, 13.543], [9.693, 1.546, 13.529], [9.252, 5.818, 6.371], [8.962, 2.128, 6.856], [5.461, 7.223, 11.359], [9.643, 3.1, 13.136], [9.746, 4.379, 5.727], [3.961, 7.389, 9.084], [6.796, 8.162, 7.632], [7.65, 5.815, 6.776], [4.055, 0.388, 8.212], [0.745, 3.134, 7.634], [2.47, 9.964, 10.167], [5.223, 6.702, 23.242], [8.679, 4.253, 20.854], [8.731, 0.465, 19.537], [5.297, 5.834, 19.187], [5.222, 2.818, 24.715], [7.144, 8.234, 20.699], [3.473, 4.114, 24.345], [1.807, 0.281, 19.471], [1.723, 2.819, 24.718], [6.974, 9.366, 24.343], [10.473, 0.336, 22.957], [6.973, 2.865, 22.761], [5.227, 1.776, 21.005], [5.226, 8.071, 24.713], [5.223, 0.011, 24.767], [5.226, 4.355, 20.685], [3.471, 2.864, 22.76], [2.664, 7.979, 17.271], [3.473, 9.365, 24.343], [1.849, 1.754, 21.092], [6.971, 4.115, 24.345], [8.677, 5.68, 19.318], [5.981, 0.342, 17.186], [1.677, 6.958, 21.114], [3.473, 0.337, 22.953], [7.074, 4.416, 18.896], [8.721, 6.701, 23.243], [10.476, 8.115, 22.757], [3.968, 7.288, 18.786], [8.867, 9.429, 20.852], [10.473, 9.362, 24.344], [5.664, 5.551, 17.142], [3.474, 5.587, 22.956], [3.868, 10.02, 19.894], [8.724, 1.735, 21.168], [1.723, 6.701, 23.241], [0.007, 1.64, 19.319], [1.845, 8.515, 19.101], [1.78, 4.196, 20.48], [8.724, 8.07, 24.714], [8.723, 0.012, 24.772], [6.968, 3.134, 20.67], [7.029, 6.96, 19.141], [9.784, 7.363, 18.685], [10.474, 2.862, 22.763], [10.46, 3.075, 20.685], [0.14, 8.298, 20.538], [3.518, 3.084, 20.622], [3.395, 1.648, 16.006], [5.224, 1.452, 23.242], [3.474, 8.114, 22.758], [1.723, 5.26, 24.768], [5.223, 5.261, 24.77], [5.317, 0.745, 19.068], [1.723, 1.451, 23.245], [8.724, 2.82, 24.718], [10.36, 9.793, 18.858], [5.211, 7.202, 21.027], [8.719, 5.26, 24.771], [6.972, 5.587, 22.955], [1.534, 9.676, 21.128], [6.977, 8.115, 22.757], [1.723, 8.069, 24.712], [6.976, 0.339, 22.955], [1.724, 0.01, 24.77], [3.282, 8.212, 20.592], [10.472, 4.115, 24.347], [10.304, 4.475, 19.047], [6.662, 9.854, 19.704], [8.818, 6.896, 21.048], [8.725, 1.452, 23.246], [10.471, 5.587, 22.957], [1.601, 4.792, 18.545], [1.7, 3.418, 17.334], [8.787, 7.462, 16.142], [3.588, 4.494, 18.717], [8.444, 10.368, 17.338], [2.477, 0.385, 15.989], [1.625, 6.278, 17.522], [1.086, 0.661, 15.652], [7.038, 4.004, 16.905], [4.968, 5.149, 13.384], [7.33, 0.064, 15.037], [5.088, 5.94, 15.152], [3.336, 9.956, 15.033], [0.815, 8.519, 16.444], [5.441, 2.931, 17.526], [7.295, 0.595, 16.394], [3.652, 3.217, 17.008], [3.833, 7.138, 15.878], [8.943, 5.782, 15.025], [9.714, 8.655, 17.238], [3.415, 1.861, 18.943], [8.962, 4.008, 14.285], [0.294, 5.842, 14.505], [2.711, 10.178, 17.376], [8.697, 4.997, 17.018], [6.921, 4.991, 15.222], [7.642, 2.167, 16.487], [7.094, 8.798, 12.381]]}, "structure_after_r2SCAN": {"cell_angstrom": [10.5, 10.5, 30.0], "elements": "O O O O O O Si O O O O O Si Si O O Si O O Si O O Si Si O O O Si O Si Si O O O O O Si O O O Si O O Si Si Si O Si Si Si Si Si O O Si Si O O O O O Si O O Si O O O O O O O Hf O Hf Hf O Hf Hf Hf O Hf O O O O O O O Hf Hf O Hf Hf O O O O Hf O O O Hf O O O O Hf O O O O O Hf O O O Hf Hf Hf O Hf O O O Hf Hf O O O O O O O O O O Hf Hf O O O Hf O Ta O O O O P O O Ta O O Ta O O O P Ta O Ta Ta O O O O O O O O", "tags": "1101110100001111010000111111010101100110101000101111100111111001100000012111212122221221212121112122112121121112211121111222212211221222212111221111111111111111111111111111", "positions_angstrom": [[8.968, 3.33, 11.67], [2.531, 0.173, 12.741], [5.738, 10.232, 6.34], [4.141, 4.516, 15.605], [2.732, 5.51, 13.0], [4.542, 1.21, 10.63], [6.43, 6.566, 7.569], [0.471, 5.966, 11.769], [1.25, 0.537, 7.454], [0.655, 1.933, 5.333], [3.642, 8.702, 6.779], [6.142, 5.999, 9.09], [4.974, 2.053, 11.94], [4.928, 6.494, 10.052], [10.063, 1.325, 9.106], [4.539, 9.052, 12.821], [0.728, 7.141, 7.97], [2.267, 1.94, 9.456], [9.621, 7.134, 5.423], [8.644, 1.46, 8.308], [10.139, 5.967, 7.727], [3.02, 0.403, 5.661], [4.01, 4.8, 12.309], [9.597, 0.438, 12.448], [6.098, 7.448, 14.05], [8.321, 0.816, 11.512], [9.402, 7.93, 11.149], [1.159, 5.292, 13.057], [0.461, 9.756, 5.228], [5.839, 8.144, 12.613], [0.999, 1.764, 8.49], [4.152, 5.261, 10.752], [2.16, 6.698, 7.317], [0.931, 7.328, 9.542], [6.432, 2.665, 11.657], [4.944, 6.432, 6.854], [1.363, 0.512, 5.837], [7.794, 2.366, 9.388], [9.484, 9.526, 13.235], [7.773, 0.113, 8.082], [3.389, 0.76, 9.615], [8.379, 9.39, 5.911], [7.544, 1.997, 19.076], [7.14, 9.61, 6.968], [4.124, 10.233, 6.718], [3.674, 7.267, 7.489], [4.949, 1.091, 13.257], [10.28, 2.947, 6.318], [0.43, 7.396, 11.052], [8.678, 8.306, 12.553], [1.715, 9.939, 11.562], [7.879, 2.304, 11.016], [0.834, 3.719, 12.921], [0.056, 8.493, 7.374], [9.87, 8.713, 5.921], [3.928, 10.366, 13.456], [0.354, 0.271, 11.435], [1.422, 8.383, 11.876], [3.886, 3.199, 12.237], [8.676, 6.972, 13.492], [9.848, 1.64, 13.488], [9.252, 5.818, 6.371], [8.962, 2.128, 6.856], [5.51, 7.296, 11.3], [9.811, 3.188, 13.066], [9.746, 4.379, 5.727], [3.961, 7.389, 9.084], [6.796, 8.162, 7.632], [7.65, 5.815, 6.776], [4.055, 0.388, 8.212], [0.745, 3.134, 7.634], [2.586, 9.986, 10.201], [5.616, 6.92, 23.122], [9.051, 4.461, 20.747], [9.114, 0.658, 19.408], [5.655, 6.04, 19.093], [5.616, 3.036, 24.595], [7.528, 8.434, 20.576], [3.866, 4.332, 24.225], [2.163, 0.475, 19.364], [2.116, 3.037, 24.598], [7.367, 9.584, 24.223], [10.866, 0.554, 22.837], [7.366, 3.083, 22.641], [5.609, 1.982, 20.879], [5.619, 8.289, 24.593], [5.616, 0.229, 24.647], [5.6, 4.557, 20.594], [3.864, 3.082, 22.64], [3.005, 8.179, 17.148], [3.866, 9.583, 24.223], [2.237, 1.955, 20.984], [7.364, 4.333, 24.225], [9.042, 5.874, 19.193], [6.318, 0.492, 17.091], [2.061, 7.149, 20.989], [3.866, 0.555, 22.833], [7.43, 4.604, 18.809], [9.114, 6.919, 23.123], [10.87, 8.333, 22.637], [4.318, 7.473, 18.68], [9.253, 9.627, 20.714], [10.866, 9.58, 24.224], [5.982, 5.693, 17.074], [3.867, 5.805, 22.836], [4.243, 10.22, 19.78], [9.106, 1.936, 21.044], [2.116, 6.919, 23.121], [0.388, 1.834, 19.215], [2.214, 8.706, 18.995], [2.142, 4.397, 20.407], [9.117, 8.288, 24.594], [9.116, 0.23, 24.652], [7.349, 3.333, 20.556], [7.396, 7.154, 19.025], [10.146, 7.557, 18.56], [10.867, 3.08, 22.643], [10.829, 3.28, 20.57], [0.52, 8.481, 20.408], [3.886, 3.291, 20.517], [3.656, 1.804, 15.899], [5.617, 1.67, 23.122], [3.867, 8.332, 22.638], [2.116, 5.478, 24.648], [5.616, 5.479, 24.65], [5.69, 0.943, 18.969], [2.116, 1.669, 23.125], [9.118, 3.038, 24.598], [10.732, 9.987, 18.708], [5.6, 7.415, 20.916], [9.112, 5.479, 24.651], [7.365, 5.805, 22.835], [1.903, 9.866, 21.013], [7.37, 8.334, 22.637], [2.116, 8.287, 24.592], [7.369, 0.557, 22.835], [2.117, 0.228, 24.65], [3.66, 8.42, 20.473], [10.865, 4.333, 24.227], [10.674, 4.677, 18.949], [7.036, 10.068, 19.616], [9.202, 7.1, 20.925], [9.118, 1.67, 23.126], [10.864, 5.805, 22.837], [1.976, 5.022, 18.479], [2.028, 3.617, 17.296], [9.123, 7.629, 16.045], [3.946, 4.669, 18.652], [8.776, 10.544, 17.21], [2.706, 0.571, 15.954], [1.982, 6.487, 17.427], [1.306, 0.872, 15.687], [7.346, 4.135, 16.842], [5.178, 5.216, 13.326], [7.613, 0.227, 14.921], [5.366, 6.036, 15.077], [3.498, 10.062, 15.023], [1.166, 8.682, 16.306], [5.76, 3.072, 17.481], [7.617, 0.751, 16.279], [3.952, 3.333, 16.967], [4.155, 7.266, 15.81], [9.195, 5.912, 14.957], [10.066, 8.841, 17.1], [3.763, 2.055, 18.829], [9.182, 4.133, 14.21], [0.526, 5.932, 14.445], [2.998, 10.393, 17.337], [9.004, 5.161, 16.919], [7.187, 5.098, 15.156], [7.951, 2.318, 16.372], [7.211, 8.875, 12.25]]}, "run_times": ["melt and quench of 2 cells with the learned potential PET-MAD, 64 runs (172 atoms): 3,131 to 8,071 s each on 4 vCPUs (AMD EPYC).", "r²SCAN relaxation, 128 runs (172 atoms): 114 to 1,486 s each on 16 vCPUs (AMD EPYC, Intel Xeon).", "HSE06 single point, 4 runs (172 atoms): 612 to 1,026 s each on 16 vCPUs (AMD EPYC, Intel Xeon)."]}